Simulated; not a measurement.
{"material": "amorphous Zr₀.₆Hf₀.₄O₂ on monolayer MoS₂", "family": "amorphous insulators on monolayer channels", "design": {"channel": "MoS2", "host": "Zr", "guest": "Hf", "share": 0.4, "nitrogen": 0}, "what": "one periodic stack of amorphous Zr₀.₆Hf₀.₄O₂ and monolayer MoS₂, with two interfaces", "formula": "Hf14Mo12Zr21H8O74S24", "method": "A stack is periodic, with one perfect trigonal prismatic sheet of 12 formula units between the two faces of a film of the insulator. The film was melted and quenched alone by the learned potential PET-MAD, with every mass set to 25 u, and four hydrogens on each face, which extra anions balance (two H₂O in an oxide). Restraints kept it within 21 Å, the anions apart, and each hydrogen on an anion near its face. That potential, with D3's dispersion, laid the sheet on the film and set the stack's height. Then r²SCAN+rVV10 relaxed its atoms for up to about eight steps at Γ, and r²SCAN at one other k-point lined up the sheet and the film's middle by the potentials at their atoms. The insulator's edges are medians over 6 cells of the glass alone, which PET-MAD quenched and r²SCAN relaxed. They are from PBE0 with 1/ε∞ of exact exchange, in one snapshot of PET-MAD's zero-point and 300 K vibrations. The sheet is cut from the 2H crystal, as r²SCAN+rVV10 relaxes that. Its edges are the free sheet's in HSE06, each moved as spin–orbit coupling moves r²SCAN's. The code is our DFT code, but for the crystal, the spin–orbit shifts and the glass's ε∞, which are VASP's.", "check_against_measurements": {"summary": "This method failed its check, against 20 barriers for holes by photoemission on MoS₂ and WS₂ of one or more layers. A change of insulator was 1.31 eV off (root mean square), where 0.5 was allowed and predicting no change gives 1.28. The values were 1.0 eV off, and the worst, one each of TiO₂ and ZnO, 2.5 eV. Three changes of channel on silica were 0.95 eV off, against 0.57. Six conduction edges by internal photoemission were from 0.4 eV too low to 1.4 eV too high. These figures are from before hydrogen was tethered to the anions in the melt. The channel's gap, which the barrier for electrons subtracts, is unchecked, as are the density, the permittivity and the bonds.", "properties": {}}, "caveats": ["The barriers rest on the dipoles of the film's faces, which the potential and the assumed amount of hydrogen set, and the standard errors leave that out. The potential feels no long-range field, and nothing keeps a film unpolarised. So a stack's barriers are for the film's middle, between faces whose own can differ by 2 eV. An insulator that is grown on a sheet may meet it quite differently, and its screening of the sheet's gap isn't included.", "A stack has a gap if r²SCAN gives it over 0.3 eV at its one k-point. The others are averaged in, and the mean is unsound if they are the majority.", "By our own rule, a cell is partly crystallised if its cations' strongest Bragg peak is over half a perfect crystal's. Glassy ones have 0.15 to 0.4 of it, and some lie between.", "The hybrid's gaps of these glasses can miss those of real films by about 2 eV either way. Silica's is 9.9 eV against a measured 8.9 (Afanas'ev and Stesmans, 2000).", "The quick quench leaves defects in some films, such as molecules of water, or silicon with under four anions."], "against_photoemission": "This very pair wasn't compared. In the check's ZrO₂ on monolayer MoS₂, the barrier for holes is 1.51 eV below one group's measured value. In the check's ZrO₂ on multilayer MoS₂, the barrier for holes is 0.23 eV above one group's measured value. Those two groups' measurements conflict by about 1.7 eV, once the calculated change with thickness is allowed for. This design may miss by another amount.", "this_stack": {"electron_barrier_ev": 1.94, "hole_barrier_ev": 1.604, "r2scan_gap_at_one_k_point_ev": 2.151}, "mean_of_all_stacks": {"electron_barrier_ev": 2.034, "hole_barrier_ev": 1.511, "percent_with_a_gap": 100.0}, "partly_crystallised": false, "strongest_bragg_peak_of_the_cations": 0.246, "closest_pair_across_without_hydrogen": {"atoms": "S–O", "angstrom": 3.18}, "hydrogens_on_no_anion": 0, "oxygens_with_two_or_more_hydrogens": 0, "quench_ps": 14.1, "structure_from_learned_potential": {"lattice_angstrom": [[11.0, 0.0, 0.0], [-5.5, 9.526, 0.0], [0.0, 0.0, 27.616]], "sites_fractional": [["Mo", 0.1632, 0.6613, 0.0524], ["S", 0.8319, 0.3298, 0.9957], ["S", 0.831, 0.329, 0.1083], ["Mo", 0.3295, 0.9944, 0.0518], ["S", 0.9973, 0.6622, 0.9961], ["S", 0.9971, 0.6624, 0.1085], ["Mo", 0.1635, 0.1618, 0.0521], ["S", 0.8307, 0.8288, 0.9959], ["S", 0.8307, 0.8292, 0.1084], ["Mo", 0.3305, 0.4957, 0.0522], ["S", 0.9973, 0.1621, 0.9959], ["S", 0.9973, 0.1622, 0.1084], ["Mo", 0.4979, 0.8286, 0.0523], ["S", 0.1641, 0.4954, 0.996], ["S", 0.1639, 0.4954, 0.1086], ["Mo", 0.4974, 0.3299, 0.0517], ["S", 0.1631, 0.9952, 0.9957], ["S", 0.1638, 0.9956, 0.1083], ["Mo", 0.6641, 0.6624, 0.0522], ["S", 0.33, 0.329, 0.9958], ["S", 0.3305, 0.3288, 0.1082], ["Mo", 0.8307, 0.9953, 0.0521], ["S", 0.4975, 0.6619, 0.9961], ["S", 0.4974, 0.6623, 0.1085], ["Mo", 0.6652, 0.162, 0.0517], ["S", 0.3304, 0.827, 0.9964], ["S", 0.3306, 0.829, 0.1083], ["Mo", 0.8309, 0.4957, 0.0522], ["S", 0.4976, 0.1625, 0.9955], ["S", 0.4973, 0.1624, 0.1069], ["Mo", 0.9972, 0.8286, 0.0521], ["S", 0.6649, 0.4965, 0.9958], ["S", 0.664, 0.4958, 0.1083], ["Mo", 0.9978, 0.3289, 0.0522], ["S", 0.6643, 0.9948, 0.9957], ["S", 0.6644, 0.996, 0.1083], ["O", 0.8819, 0.6405, 0.5325], ["O", 0.5857, 0.1622, 0.8089], ["O", 0.7661, 0.7707, 0.4408], ["Zr", 0.9969, 0.1148, 0.7223], ["O", 0.313, 0.4968, 0.5193], ["O", 0.5695, 0.1849, 0.5019], ["O", 0.0753, 0.8052, 0.6706], ["Zr", 0.9265, 0.5188, 0.5793], ["Zr", 0.2168, 0.7646, 0.6468], ["Zr", 0.0916, 0.3311, 0.5334], ["Zr", 0.3618, 0.1152, 0.6694], ["O", 0.4179, 0.2021, 0.5954], ["O", 0.0792, 0.556, 0.6723], ["Zr", 0.7135, 0.7157, 0.7461], ["Zr", 0.3153, 0.44, 0.7548], ["O", 0.4725, 0.6938, 0.4288], ["O", 0.949, 0.6449, 0.4344], ["O", 0.4731, 0.594, 0.3417], ["O", 0.3667, 0.9848, 0.8942], ["Hf", 0.7942, 0.7562, 0.5157], ["O", 0.9921, 0.881, 0.4908], ["Hf", 0.0925, 0.254, 0.3976], ["Zr", 0.3013, 0.6233, 0.3715], ["O", 0.0533, 0.0634, 0.4218], ["Zr", 0.7288, 0.1338, 0.3778], ["O", 0.7771, 0.4676, 0.6257], ["O", 0.4935, 0.3813, 0.5016], ["Zr", 0.5207, 0.1836, 0.2888], ["Zr", 0.3857, 0.356, 0.567], ["O", 0.0289, 0.4068, 0.591], ["O", 0.6871, 0.1913, 0.3168], ["O", 0.926, 0.8997, 0.7449], ["Hf", 0.453, 0.5157, 0.464], ["O", 0.2143, 0.2622, 0.3416], ["O", 0.3488, 0.4723, 0.6841], ["O", 0.0136, 0.3031, 0.4638], ["O", 0.3433, 0.1604, 0.4339], ["O", 0.875, 0.3961, 0.5166], ["O", 0.2746, 0.6752, 0.3072], ["O", 0.3018, 0.6198, 0.6104], ["O", 0.0825, 0.6999, 0.7637], ["Hf", 0.3963, 0.0099, 0.8259], ["Zr", 0.321, 0.9953, 0.3802], ["Hf", 0.9649, 0.8286, 0.4091], ["Zr", 0.781, 0.0103, 0.6005], ["O", 0.4374, 0.8611, 0.5147], ["O", 0.6179, 0.0882, 0.7107], ["O", 0.0909, 0.3448, 0.7155], ["O", 0.6357, 0.9141, 0.375], ["Hf", 0.4837, 0.8949, 0.7293], ["O", 0.2556, 0.97, 0.5259], ["O", 0.2987, 0.4235, 0.4145], ["O", 0.2381, 0.0139, 0.7943], ["Hf", 0.5102, 0.8918, 0.4435], ["O", 0.8266, 0.8782, 0.5703], ["O", 0.9032, 0.1511, 0.5465], ["Zr", 0.5556, 0.2835, 0.4386], ["Hf", 0.4479, 0.0495, 0.5567], ["Zr", 0.4138, 0.3843, 0.3518], ["O", 0.2031, 0.2279, 0.5182], ["O", 0.1826, 0.0898, 0.6946], ["O", 0.5185, 0.0682, 0.4131], ["O", 0.1141, 0.708, 0.5786], ["O", 0.4928, 0.5454, 0.596], ["O", 0.5766, 0.8258, 0.6062], ["Hf", 0.0302, 0.5111, 0.7443], ["Hf", 0.7004, 0.458, 0.6909], ["Zr", 0.179, 0.0684, 0.4786], ["O", 0.3735, 0.9579, 0.6207], ["O", 0.5097, 0.2937, 0.6971], ["O", 0.3695, 0.999, 0.3104], ["Hf", 0.7422, 0.2084, 0.7636], ["O", 0.7115, 0.0377, 0.4584], ["O", 0.3237, 0.9431, 0.7112], ["O", 0.5099, 0.5713, 0.773], ["O", 0.5822, 0.6829, 0.5116], ["O", 0.5417, 0.1799, 0.2195], ["O", 0.6578, 0.6228, 0.6799], ["O", 0.7802, 0.5834, 0.7498], ["Hf", 0.1632, 0.4339, 0.6473], ["O", 0.3367, 0.8126, 0.3969], ["O", 0.1735, 0.8912, 0.4376], ["O", 0.5651, 0.4736, 0.4125], ["O", 0.8537, 0.1121, 0.7655], ["O", 0.1117, 0.9003, 0.3518], ["O", 0.8239, 0.3813, 0.7206], ["Zr", 0.5032, 0.6684, 0.658], ["O", 0.2003, 0.2367, 0.7772], ["O", 0.833, 0.7785, 0.3512], ["O", 0.7629, 0.3091, 0.4265], ["O", 0.1286, 0.6025, 0.4887], ["Zr", 0.4345, 0.6947, 0.5532], ["O", 0.4869, 0.2444, 0.3611], ["O", 0.2226, 0.5504, 0.7813], ["Hf", 0.7602, 0.1869, 0.5072], ["O", 0.0998, 0.4815, 0.3888], ["O", 0.4885, 0.3635, 0.2825], ["O", 0.4187, 0.8576, 0.797], ["O", 0.2017, 0.3166, 0.6003], ["O", 0.6551, 0.0895, 0.5701], ["O", 0.3616, 0.7302, 0.6892], ["O", 0.6183, 0.8195, 0.7133], ["O", 0.9196, 0.1891, 0.363], ["O", 0.8998, 0.0858, 0.6592], ["Zr", 0.1097, 0.8829, 0.7385], ["Zr", 0.6558, 0.7437, 0.377], ["Zr", 0.0997, 0.7625, 0.5041], ["O", 0.9238, 0.3771, 0.8027], ["Hf", 0.9743, 0.4755, 0.4426], ["H", 0.3021, 0.7676, 0.295], ["H", 0.0838, 0.8997, 0.3189], ["H", 0.5499, 0.1812, 0.185], ["H", 0.4819, 0.4009, 0.2519], ["H", 0.2796, 0.6472, 0.7926], ["H", 0.2259, 0.1658, 0.7874], ["H", 0.3484, 0.936, 0.9244], ["H", 0.9721, 0.3555, 0.8271]]}, "structure_after_r2scan": {"lattice_angstrom": [[11.0, 0.0, 0.0], [-5.5, 9.526, 0.0], [0.0, 0.0, 27.616]], "sites_fractional": [["Mo", 0.2203, 0.6722, 0.0431], ["S", 0.8874, 0.3392, 0.9864], ["S", 0.8873, 0.3393, 0.0996], ["Mo", 0.3869, 0.006, 0.043], ["S", 0.0541, 0.6728, 0.9865], ["S", 0.0538, 0.6724, 0.0996], ["Mo", 0.2206, 0.1725, 0.0432], ["S", 0.8874, 0.8393, 0.9866], ["S", 0.8874, 0.8392, 0.0996], ["Mo", 0.3873, 0.506, 0.0431], ["S", 0.054, 0.1725, 0.9866], ["S", 0.054, 0.1726, 0.0997], ["Mo", 0.5544, 0.8393, 0.0432], ["S", 0.2206, 0.5058, 0.9865], ["S", 0.2205, 0.5058, 0.0996], ["Mo", 0.5541, 0.3395, 0.043], ["S", 0.2202, 0.006, 0.9866], ["S", 0.2207, 0.0059, 0.0997], ["Mo", 0.7207, 0.6725, 0.0431], ["S", 0.3872, 0.3393, 0.9865], ["S", 0.3874, 0.3393, 0.0996], ["Mo", 0.8873, 0.0059, 0.0431], ["S", 0.5541, 0.6726, 0.9866], ["S", 0.5541, 0.6725, 0.0997], ["Mo", 0.7209, 0.1726, 0.043], ["S", 0.3876, 0.8387, 0.987], ["S", 0.3872, 0.8393, 0.0996], ["Mo", 0.8873, 0.5059, 0.043], ["S", 0.5541, 0.1727, 0.9865], ["S", 0.5539, 0.1727, 0.0992], ["Mo", 0.0542, 0.8394, 0.0431], ["S", 0.7207, 0.506, 0.9864], ["S", 0.7207, 0.5058, 0.0996], ["Mo", 0.054, 0.3392, 0.0431], ["S", 0.7207, 0.0059, 0.9865], ["S", 0.7208, 0.0062, 0.0997], ["O", 0.8613, 0.6366, 0.5338], ["O", 0.5691, 0.1593, 0.8045], ["O", 0.7508, 0.7683, 0.4432], ["Zr", 0.9797, 0.1152, 0.7269], ["O", 0.298, 0.4905, 0.5221], ["O", 0.5496, 0.1742, 0.5051], ["O", 0.1213, 0.8633, 0.6729], ["Zr", 0.901, 0.5108, 0.5795], ["Zr", 0.2019, 0.7587, 0.6437], ["Zr", 0.0765, 0.3311, 0.5359], ["Zr", 0.3298, 0.1017, 0.6739], ["O", 0.3933, 0.1922, 0.5973], ["O", 0.066, 0.5618, 0.6739], ["Zr", 0.6943, 0.7096, 0.7501], ["Zr", 0.2953, 0.4416, 0.7602], ["O", 0.4564, 0.6857, 0.4312], ["O", 0.9371, 0.6429, 0.4373], ["O", 0.4535, 0.5834, 0.345], ["O", 0.364, 0.9877, 0.889], ["Hf", 0.7792, 0.7563, 0.5182], ["O", 0.9773, 0.8765, 0.4935], ["Hf", 0.0717, 0.2478, 0.4014], ["Zr", 0.2838, 0.6148, 0.3748], ["O", 0.0356, 0.0592, 0.4264], ["Zr", 0.7064, 0.1248, 0.3791], ["O", 0.7583, 0.4681, 0.6277], ["O", 0.4736, 0.3714, 0.5052], ["Zr", 0.4968, 0.1711, 0.2904], ["Zr", 0.3666, 0.3504, 0.5707], ["O", 0.0112, 0.4076, 0.5926], ["O", 0.665, 0.18, 0.3174], ["O", 0.9056, 0.8936, 0.7475], ["Hf", 0.4363, 0.5073, 0.467], ["O", 0.1917, 0.2571, 0.3447], ["O", 0.3247, 0.4774, 0.6889], ["O", 0.9882, 0.2944, 0.4677], ["O", 0.3249, 0.1557, 0.4368], ["O", 0.8433, 0.3873, 0.5179], ["O", 0.2548, 0.669, 0.3114], ["O", 0.2842, 0.6151, 0.6126], ["O", 0.0668, 0.7048, 0.7614], ["Hf", 0.3766, 0.0086, 0.8191], ["Zr", 0.3048, 0.9886, 0.3829], ["Hf", 0.9493, 0.8277, 0.4117], ["Zr", 0.7645, 0.0091, 0.605], ["O", 0.4192, 0.8506, 0.5176], ["O", 0.6241, 0.0871, 0.7091], ["O", 0.0664, 0.344, 0.7182], ["O", 0.6163, 0.9059, 0.3772], ["Hf", 0.4753, 0.9025, 0.731], ["O", 0.2397, 0.9617, 0.5292], ["O", 0.2798, 0.4148, 0.4184], ["O", 0.1975, 0.0073, 0.8041], ["Hf", 0.4914, 0.8828, 0.4469], ["O", 0.8112, 0.8796, 0.5723], ["O", 0.8868, 0.1514, 0.5511], ["Zr", 0.5364, 0.2731, 0.4428], ["Hf", 0.4316, 0.0469, 0.5617], ["Zr", 0.3914, 0.3723, 0.3555], ["O", 0.1827, 0.2223, 0.5214], ["O", 0.1635, 0.1011, 0.7048], ["O", 0.5001, 0.0607, 0.4168], ["O", 0.0897, 0.703, 0.5801], ["O", 0.4736, 0.5398, 0.5996], ["O", 0.5618, 0.8205, 0.6091], ["Hf", 0.0131, 0.5139, 0.7456], ["Hf", 0.6763, 0.4511, 0.6929], ["Zr", 0.1641, 0.0635, 0.4829], ["O", 0.3699, 0.9577, 0.6274], ["O", 0.4858, 0.2883, 0.6961], ["O", 0.3509, 0.9851, 0.3131], ["Hf", 0.7328, 0.2096, 0.7636], ["O", 0.6919, 0.0282, 0.4613], ["O", 0.3404, 0.99, 0.7311], ["O", 0.4897, 0.5663, 0.7772], ["O", 0.5664, 0.674, 0.514], ["O", 0.5065, 0.1615, 0.2205], ["O", 0.6362, 0.617, 0.6832], ["O", 0.7572, 0.5753, 0.7524], ["Hf", 0.14, 0.428, 0.6502], ["O", 0.3184, 0.8037, 0.4007], ["O", 0.1578, 0.8877, 0.4402], ["O", 0.5457, 0.4618, 0.4154], ["O", 0.8385, 0.1091, 0.7718], ["O", 0.097, 0.9097, 0.3549], ["O", 0.8088, 0.3831, 0.7208], ["Zr", 0.4843, 0.6663, 0.6619], ["O", 0.1716, 0.2429, 0.786], ["O", 0.8161, 0.7719, 0.3541], ["O", 0.7427, 0.301, 0.4276], ["O", 0.1003, 0.585, 0.4945], ["Zr", 0.422, 0.6889, 0.5566], ["O", 0.4599, 0.2269, 0.3627], ["O", 0.2083, 0.5601, 0.7819], ["Hf", 0.7433, 0.1778, 0.5101], ["O", 0.082, 0.4737, 0.393], ["O", 0.4665, 0.3535, 0.286], ["O", 0.4016, 0.8502, 0.7981], ["O", 0.1832, 0.3148, 0.6034], ["O", 0.6369, 0.0827, 0.5731], ["O", 0.3497, 0.7465, 0.6891], ["O", 0.5989, 0.8126, 0.7171], ["O", 0.899, 0.1834, 0.3667], ["O", 0.8877, 0.0881, 0.6625], ["Zr", 0.0951, 0.894, 0.7457], ["Zr", 0.638, 0.7362, 0.3794], ["Zr", 0.0815, 0.7551, 0.5051], ["O", 0.9076, 0.3808, 0.8042], ["Hf", 0.9513, 0.4668, 0.4452], ["H", 0.2857, 0.7628, 0.2994], ["H", 0.0688, 0.9091, 0.3219], ["H", 0.5161, 0.1661, 0.186], ["H", 0.4619, 0.3935, 0.2557], ["H", 0.268, 0.6587, 0.7925], ["H", 0.1921, 0.1716, 0.7988], ["H", 0.3881, 0.9356, 0.9112], ["H", 0.9548, 0.3584, 0.8289]]}, "definitions": "The barrier for holes is the channel's valence edge less the insulator's, and that for electrons is the insulator's conduction edge less the channel's. By our own rule, the glass's valence edge passes over one filled level for every 20 anions, which in oxides usually puts it 0.2 to 0.7 eV under the highest, and with nitrogen can put it further. Its conduction edge passes over up to as many empty levels that are spread over fewer than ten atoms.", "run_times": ["r²SCAN and HSE06 on the channel in our DFT code, 2 runs (3 to 12 atoms): 8 to 30 s each on 16 vCPUs (AMD EPYC, Intel Xeon).", "melt, quench and vibrations of the glass with PET-MAD, 6 runs (99 atoms): 1,718 to 1,877 s each on 4 vCPUs (AMD EPYC).", "r²SCAN relaxation of the glass in our DFT code, 6 runs (99 atoms): 141 to 843 s each on 16 vCPUs (AMD EPYC, Intel Xeon).", "levels of the glass in our DFT code, once with HSE06 and twice with dielectric-dependent PBE0, 6 runs (99 atoms): 269 to 452 s each on 16 vCPUs (AMD EPYC).", "melt and quench of the film with PET-MAD, 16 runs (117 atoms): 1,356 to 2,166 s each on 4 vCPUs (AMD EPYC).", "relaxation of the sheet on the film with PET-MAD and D3, 16 runs (153 atoms): 486 to 615 s each on 4 vCPUs (AMD EPYC).", "r²SCAN+rVV10 relaxation of the stack in our DFT code, 16 runs (153 atoms): 66 to 171 s each on 16 vCPUs (AMD EPYC, Intel Xeon)."]}